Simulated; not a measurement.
{"formula": "ZrRhSi", "space_group": "P-62m", "property": "plasma frequency and Fermi velocity", "method": {"name": "r²SCAN", "program": "The DFT code and BoltzTraP2 26.3.1", "known_error": "In our tests on 28 metals, its plasma frequencies missed the measured ones by 13% in the median and were mostly too high, most of all in the magnets Fe and FeSn, at 1.7 and 2.6 times the measured."}, "notes": ["BoltzTraP2 interpolated the bands from 126 irreducible k-points. The sums over the Fermi surface are at 300 K, without spin–orbit coupling. The plasma frequency is Drude's, unscreened. All electrons are taken to have one mean free path λ, which isn't calculated. Correlations that make electrons heavier are left out."], "caution": "The crystal's structure or ground state is in some doubt; see the notes after the results.", "values": {"plasma_frequency_eV": 2.72, "rms_fermi_velocity_1e5_m_per_s": 2.57, "resistivity_times_mean_free_path_1e-16_ohm_m2": 18.6, "lowest_plasma_frequency_eV": 2.29, "highest_plasma_frequency_eV": 3.43, "resistivity_times_mean_free_path_along_best_axis_1e-16_ohm_m2": 13.0, "resistivity_times_mean_free_path_along_worst_axis_1e-16_ohm_m2": 23.8}, "structure": {"cell": {"a": 6.491, "c": 3.934}, "sites": [["Zr", "3f", 0.4266, 0, 0], ["Rh", "3g", 0.7537, 0, 0.5], ["Si", "1a", 0, 0, 0], ["Si", "2d", "1/3", "2/3", 0.5]], "relaxed_in": "r²SCAN", "starting_structure": "a calculated one from the Alexandria database"}, "ground_state": {"method": "r²SCAN", "program": "dft", "energy_above_hull_meV_per_atom": 38, "magnetic_order": "none"}, "notes_on_the_results": {"notes": ["The plasma frequency is 2.29 eV in the ab plane and 3.43 along c, with a root mean square of 2.72. On their own k-mesh, these sums have 0.69 states per eV and atom at the Fermi level.", "The resistivity times λ is 23.8 × 10⁻¹⁶ Ω m² in the ab plane and 13.0 along c, with a harmonic mean of 18.6.", "The remaining notes are on the crystal's structure and ground state.", "The crystal lies 38 meV per atom above another structure of this formula, one built by analogy with a form of ZrIrSi, in space group Pnma."]}, "run_times": {"this_property": ["r²SCAN single point with band energies, 2 runs (9 atoms, 360 k-points): 21 s (bands at 126 k-points) and 41 s (bands at 56 k-points) on 4 vCPUs.", "r²SCAN single point with band energies (9 atoms, 360 k-points, bands at 320 k-points): 27 s on 16 vCPUs (Intel Xeon).", "BoltzTraP2, band interpolation and Boltzmann transport, 2 runs (9 atoms, 6 bands): 4 s (56 irreducible k-points) and 4 s (126 irreducible k-points) on 4 vCPUs (AMD EPYC).", "Together these used 12 vCPU-minutes."]}}